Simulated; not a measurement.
{"formula": "YPtZn3", "space_group": "Cmcm", "property": "Bader charges", "method": {"name": "r²SCAN, with Bader's analysis of the density", "program": "our DFT code", "known_error": "In our tests on over 100 crystals, our DFT code's and VASP's mean charges of an element differed by 0.01 e in the median, and by about 0.3 e at most, in perchlorates, where our DFT code's match a calculation with all the electrons."}, "notes": ["Sites are numbered by element in the order of the structure's list, and are given only where an element's atoms differ by 0.05 e or more.", "A Bader charge is not an oxidation state: in a salt it's usually smaller, and in an alloy it also counts how the atoms share the space.", "Our own script averages the atoms' charges, and gives any maximum of the density on a bond between two like atoms of a non-metal or metalloid to those atoms.", "Electrons between the atoms, as in an electride, count as an atom's unless the density has a maximum there.", "The values leave out spin–orbit coupling."], "structure": {"cell": {"a": 5.569, "b": 11.596, "c": 5.558}, "sites": [["Y", "4c", 0, 0.2495, 0.25], ["Pt", "4c", 0, 0.6491, 0.25], ["Zn", "4c", 0, 0.8647, 0.25], ["Zn", "8e", 0.2556, 0, 0]], "relaxed_in": "r²SCAN", "starting_structure": "a calculated one from the Alexandria database"}, "values": {"mean_charges_e": {"Y": 1.81, "Pt": -1.65, "Zn": -0.05}, "charges_of_unlike_sites_e": {"Zn1": -0.33, "Zn2": 0.09}, "mean_basin_volumes_Å3": {"Y": 15.5, "Pt": 26.3, "Zn": 16.0}}, "ground_state": {"method": "r²SCAN", "program": "our DFT code", "energy_above_hull_meV_per_atom": 51, "magnetic_order": "none"}, "run_times": {"this_property": ["Our DFT code, r²SCAN single point with Bader charges (10 atoms, 504 k-points): 28 s on 4 vCPUs (Intel Xeon)."]}}